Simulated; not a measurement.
{"material": "amorphous SiO₂/largely crystalline HfO₂ with an oxide layer of 50% La and 50% Ta", "family": "dipole layers between amorphous silica and largely crystalline hafnia", "design": {"dopant": "La", "codopant": "Ta", "share": 50}, "added_cations_1e14_per_cm2": {"La": 3.63, "Ta": 3.63}, "method": "Learned potentials made this structure. NEP89 quenched the two films, and PET-MAD relaxed them, and then, with every mass set to 25 u, melted the middle of the stack at 5000 K, held it at 3200 K for 4.5 ps, cooled it to 1400 K in 9 ps and then to 100 K, and relaxed it. r²SCAN at 500 eV (PAW, Γ point, dipole correction) then relaxed it for up to 12 steps, towards 0.12 eV/Å. Atoms tagged 0 stayed where the potentials put them, and those tagged 2 moved as one body. The undoped stacks' and crystalline oxides' values were calculated beforehand in the DFT code, with the same PAW files. A threshold shift is the vacuum step of a blank, which is the same stack with a layer of HfO₂, less this stack's.", "check_against_measurements": "This method missed its check: for six elements, differences between mean shifts were 0.32 V off, where 0.25 was allowed and predicting no change gives 0.44. That supports a large change's direction, and not its size. The other quantities are unchecked.", "limits": "There is no silicon channel, gate metal or fixed charge, and the layer was put at the interface by hand. The potentials have no explicit long-range electrostatics. PET-MAD's energies favour large dipoles more than r²SCAN's do, so it probably exaggerates differences between layers. The slab's free faces can set its gap. The melt's height is fixed by an assumed volume for each oxide, which the added thickness mostly repeats.", "note": "This is one small glass. Its step scatters from glass to glass by 0.6 to 1.2 V, depending on the layer, so only the mean of many is a prediction. A state's shares are as the DFT code divides it among the atoms, and another division would give other shares.", "zero_of_the_shifts": "The blank only adds HfO₂ to HfO₂, which should shift nothing, yet its vacuum step lies 0.26 ± 0.05 V from that of the stack with no layer, for an unknown cause. So the zero of these shifts is unsure by about that much, and those from the blank were mostly more negative than the measured ones.", "threshold_shift_of_all_cells_V": {"mean": -0.384, "standard_error": 0.066, "cells": 128, "mean_from_the_stack_with_no_layer": -0.119}, "r2SCAN": {"vacuum_step_hafnia_less_silica_eV": -1.566, "slab_gap_eV": 3.977, "highest_filled_state_shares": {"O": 0.89, "Si": 0.02, "Hf": 0.0, "La": 0.09, "Ta": 0.0}, "lowest_empty_state_shares": {"O": 0.29, "Si": 0.01, "Hf": 0.06, "La": 0.35, "Ta": 0.3}, "threshold_shift_V": 0.104, "largest_force_left_eV_per_angstrom": 0.051, "dopants": {"La": {"effective_coordination_number": 4.14, "oxygen_bond_angstrom": 2.359, "share_of_its_oxygens_on_Si": 0.53, "share_of_its_oxygens_on_Hf": 0.37}, "Ta": {"effective_coordination_number": 4.65, "oxygen_bond_angstrom": 1.913, "share_of_its_oxygens_on_Si": 0.29, "share_of_its_oxygens_on_Hf": 0.41}}, "Si_O_Si_bridges": 42, "oxygens_on_one_Si": 13, "O_O_bonds": 0}, "structure_from_the_learned_potentials": {"cell_angstrom": [10.5, 10.5, 30.0], "elements": "O Si O O O O O O O O O O O Si Si Si O O Si Si O O O O Si Si O Si Si O Si O Si O O O O Si O Si Si O O O Si O O O O O Si O O O O O O O Si O Si O Si O O Si Si Si Si O O O Hf O O Hf Hf O O O O O O O O O O O O Hf O O O Hf O Hf O O O O O O Hf O Hf O O Hf Hf Hf O O Hf O O O Hf Hf O O O O Hf O Hf Hf O Hf O Hf O Hf O O Hf Hf O O O Hf O O O Hf La O O O O Ta O O O O La Ta O Ta La O Ta O O O La O O O", "tags": "011001110001000011001101111100011001001110000010100101100001111000110011111211222221112122211112112122211122112122221122112121221122211222111212111111111111111111111111", "positions_angstrom": [[9.02, 7.674, 6.225], [9.583, 7.724, 11.582], [2.183, 3.556, 14.896], [6.569, 7.898, 8.835], [5.704, 0.952, 7.877], [3.499, 4.958, 12.897], [9.733, 4.758, 16.175], [2.503, 1.623, 10.063], [7.184, 9.766, 6.288], [5.627, 4.313, 5.659], [6.888, 3.154, 7.544], [1.389, 3.926, 10.992], [9.786, 10.264, 6.185], [10.114, 6.482, 6.563], [3.222, 9.884, 6.506], [6.782, 3.162, 5.916], [7.268, 4.104, 13.148], [6.969, 10.037, 13.908], [4.653, 4.762, 6.925], [9.652, 3.538, 6.2], [5.672, 5.962, 10.504], [0.363, 7.636, 10.563], [3.261, 10.345, 8.057], [6.016, 2.414, 9.924], [3.17, 3.454, 13.634], [1.875, 7.809, 9.947], [2.03, 9.448, 9.96], [0.049, 4.813, 11.669], [9.175, 4.836, 8.822], [6.327, 1.685, 5.425], [5.993, 0.391, 6.353], [7.025, 10.328, 10.07], [2.616, 6.336, 12.471], [0.166, 2.249, 6.058], [3.303, 5.57, 6.5], [2.849, 7.023, 11.015], [5.41, 5.811, 7.891], [2.508, 6.942, 6.918], [3.058, 7.536, 13.5], [6.831, 1.225, 10.84], [7.646, 8.927, 9.486], [2.224, 7.022, 8.51], [3.272, 8.268, 6.425], [9.987, 6.098, 8.155], [8.67, 9.215, 6.716], [1.891, 0.118, 5.884], [8.294, 8.123, 10.702], [4.352, 3.371, 7.762], [8.231, 1.932, 11.257], [10.084, 5.055, 5.753], [0.534, 0.724, 6.588], [9.722, 4.546, 10.277], [1.067, 7.062, 6.206], [1.117, 5.783, 12.524], [4.622, 2.819, 13.927], [8.748, 9.251, 8.337], [8.274, 3.358, 5.344], [9.363, 3.619, 7.783], [5.638, 2.512, 8.35], [4.833, 8.319, 15.268], [9.485, 2.08, 12.304], [7.927, 2.872, 16.737], [1.662, 2.382, 11.25], [4.597, 10.316, 5.785], [0.81, 0.624, 8.217], [6.348, 6.304, 9.091], [3.412, 8.708, 14.564], [9.357, 3.505, 17.082], [2.168, 0.381, 9.107], [7.698, 5.417, 9.086], [0.298, 1.535, 11.495], [2.568, 2.339, 12.598], [10.486, 7.653, 19.409], [3.679, 10.252, 14.083], [7.169, 8.87, 20.957], [1.958, 0.76, 24.223], [1.954, 10.104, 20.411], [0.511, 5.896, 20.209], [3.707, 7.159, 24.655], [3.706, 9.966, 24.596], [7.205, 9.968, 24.603], [7.208, 1.909, 24.654], [3.707, 4.716, 24.601], [3.702, 0.792, 20.266], [7.239, 4.001, 20.876], [5.787, 6.52, 19.783], [8.947, 4.763, 22.647], [1.996, 8.435, 19.156], [8.956, 7.484, 22.84], [8.956, 0.762, 24.226], [5.456, 10.011, 22.642], [5.048, 3.789, 18.755], [3.419, 5.937, 20.32], [5.533, 10.354, 20.492], [8.644, 6.504, 19.694], [1.957, 6.011, 24.228], [5.821, 1.05, 18.593], [0.16, 2.502, 16.978], [8.946, 10.012, 22.642], [8.877, 1.205, 18.798], [7.205, 4.719, 24.609], [5.456, 4.763, 22.646], [5.458, 0.761, 24.227], [8.144, 10.358, 16.289], [5.346, 4.699, 20.453], [3.758, 8.841, 20.997], [3.707, 1.907, 24.653], [0.208, 3.347, 23.128], [0.232, 2.069, 19.145], [2.006, 4.571, 20.574], [1.955, 4.758, 22.645], [9.455, 3.879, 18.68], [3.709, 8.597, 23.125], [1.958, 2.232, 22.836], [5.457, 7.484, 22.842], [1.954, 10.007, 22.64], [3.886, 7.599, 19.345], [9.069, 4.744, 20.495], [0.205, 9.966, 24.593], [0.208, 7.159, 24.653], [1.617, 0.692, 18.6], [0.206, 0.798, 20.717], [0.208, 8.596, 23.124], [9.038, 7.922, 15.083], [7.207, 3.352, 23.13], [8.808, 10.432, 20.533], [7.208, 7.16, 24.656], [3.708, 3.348, 23.127], [0.173, 3.442, 20.949], [5.367, 0.87, 14.012], [0.209, 1.908, 24.652], [8.956, 6.013, 24.231], [5.459, 2.234, 22.842], [8.928, 8.992, 19.019], [7.2, 7.835, 19.164], [5.458, 6.012, 24.231], [8.957, 2.236, 22.839], [0.206, 4.717, 24.599], [3.906, 6.555, 17.429], [3.889, 2.209, 18.737], [3.727, 3.465, 21.031], [1.957, 7.481, 22.838], [1.996, 3.444, 18.89], [7.207, 8.601, 23.128], [5.689, 4.154, 11.817], [9.567, 8.879, 12.757], [5.846, 1.231, 12.095], [2.243, 8.829, 15.688], [3.466, 1.93, 16.899], [5.426, 6.88, 16.313], [6.975, 7.302, 17.21], [0.221, 8.817, 21.013], [0.29, 7.273, 17.439], [9.235, 1.134, 13.601], [8.389, 5.464, 14.304], [0.348, 8.009, 15.738], [7.148, 0.913, 20.9], [7.224, 1.157, 17.231], [1.777, 0.972, 15.944], [5.957, 5.638, 15.145], [8.78, 9.847, 14.321], [1.034, 6.48, 15.024], [9.891, 3.643, 12.712], [0.041, 9.947, 15.307], [1.625, 4.904, 16.597], [9.337, 6.196, 12.148], [5.414, 8.94, 18.928], [5.976, 1.249, 15.856]]}, "structure_after_r2SCAN": {"cell_angstrom": [10.5, 10.5, 30.0], "elements": "O Si O O O O O O O O O O O Si Si Si O O Si Si O O O O Si Si O Si Si O Si O Si O O O O Si O Si Si O O O Si O O O O O Si O O O O O O O Si O Si O Si O O Si Si Si Si O O O Hf O O Hf Hf O O O O O O O O O O O O Hf O O O Hf O Hf O O O O O O Hf O Hf O O Hf Hf Hf O O Hf O O O Hf Hf O O O O Hf O Hf Hf O Hf O Hf O Hf O O Hf Hf O O O Hf O O O Hf La O O O O Ta O O O O La Ta O Ta La O Ta O O O La O O O", "tags": "011001110001000011001101111100011001001110000010100101100001111000110011111211222221112122211112112122211122112122221122112121221122211222111212111111111111111111111111", "positions_angstrom": [[9.02, 7.674, 6.225], [9.641, 7.666, 11.53], [2.454, 3.63, 14.906], [6.569, 7.898, 8.835], [5.704, 0.952, 7.877], [3.623, 4.89, 12.731], [9.989, 4.488, 16.096], [2.574, 1.592, 10.08], [7.184, 9.766, 6.288], [5.627, 4.313, 5.659], [6.888, 3.154, 7.544], [1.452, 3.88, 10.898], [9.786, 10.264, 6.185], [10.114, 6.482, 6.563], [3.222, 9.884, 6.506], [6.782, 3.162, 5.916], [7.515, 3.968, 13.223], [7.085, 9.945, 13.78], [4.653, 4.762, 6.925], [9.652, 3.538, 6.2], [5.703, 5.956, 10.518], [0.404, 7.574, 10.512], [3.261, 10.345, 8.057], [6.066, 2.416, 9.911], [3.31, 3.468, 13.563], [1.906, 7.818, 9.925], [2.014, 9.453, 9.954], [0.148, 4.782, 11.622], [9.175, 4.836, 8.822], [6.327, 1.685, 5.425], [5.993, 0.391, 6.353], [7.082, 10.312, 10.062], [2.757, 6.297, 12.372], [0.166, 2.249, 6.058], [3.303, 5.57, 6.5], [2.933, 7.075, 10.964], [5.41, 5.811, 7.891], [2.508, 6.942, 6.918], [3.304, 7.409, 13.445], [6.915, 1.228, 10.79], [7.668, 8.897, 9.487], [2.224, 7.022, 8.51], [3.272, 8.268, 6.425], [9.987, 6.098, 8.155], [8.67, 9.215, 6.716], [1.891, 0.118, 5.884], [8.329, 8.055, 10.675], [4.352, 3.371, 7.762], [8.312, 1.955, 11.191], [10.084, 5.055, 5.753], [0.534, 0.724, 6.588], [9.749, 4.536, 10.267], [1.067, 7.062, 6.206], [1.253, 5.752, 12.421], [4.729, 2.756, 13.79], [8.748, 9.251, 8.337], [8.274, 3.358, 5.344], [9.363, 3.619, 7.783], [5.638, 2.512, 8.35], [4.99, 8.308, 15.274], [9.549, 2.064, 12.264], [8.133, 2.656, 16.664], [1.704, 2.351, 11.239], [4.597, 10.316, 5.785], [0.81, 0.624, 8.217], [6.348, 6.304, 9.091], [3.614, 8.637, 14.457], [9.616, 3.179, 16.933], [2.168, 0.381, 9.107], [7.698, 5.417, 9.086], [0.352, 1.482, 11.454], [2.499, 2.33, 12.679], [10.693, 7.262, 19.27], [3.867, 10.139, 13.866], [7.375, 8.426, 20.776], [2.182, 0.33, 24.051], [2.196, 9.712, 20.271], [0.794, 5.462, 19.887], [3.931, 6.728, 24.483], [3.931, 9.535, 24.424], [7.43, 9.537, 24.431], [7.433, 1.479, 24.482], [3.932, 4.286, 24.429], [3.956, 0.368, 20.138], [7.461, 3.568, 20.662], [6.01, 6.031, 19.528], [9.172, 4.332, 22.475], [2.224, 8.043, 19.038], [9.181, 7.054, 22.668], [9.181, 0.332, 24.054], [5.68, 9.58, 22.47], [5.146, 3.251, 18.55], [3.66, 5.475, 20.109], [5.756, 9.925, 20.31], [8.881, 6.109, 19.592], [2.182, 5.58, 24.056], [5.983, 0.589, 18.401], [0.333, 2.097, 16.793], [9.171, 9.581, 22.469], [9.074, 0.836, 18.647], [7.43, 4.288, 24.437], [5.681, 4.332, 22.474], [5.683, 0.331, 24.055], [8.254, 10.105, 16.163], [5.534, 4.193, 20.197], [4.006, 8.409, 20.842], [3.932, 1.476, 24.481], [0.433, 2.917, 22.956], [0.458, 1.671, 18.968], [2.236, 4.123, 20.39], [2.179, 4.328, 22.473], [9.74, 3.503, 18.539], [3.934, 8.166, 22.952], [2.183, 1.802, 22.664], [5.682, 7.053, 22.67], [2.179, 9.577, 22.468], [4.107, 7.18, 19.213], [9.28, 4.324, 20.326], [0.43, 9.536, 24.421], [0.433, 6.728, 24.481], [1.982, 0.409, 18.584], [0.403, 0.373, 20.534], [0.432, 8.165, 22.951], [9.214, 7.841, 14.966], [7.432, 2.922, 22.958], [9.024, 10.009, 20.355], [7.433, 6.73, 24.484], [3.933, 2.917, 22.955], [0.406, 3.023, 20.784], [5.528, 0.804, 13.954], [0.434, 1.477, 24.48], [9.18, 5.582, 24.059], [5.684, 1.804, 22.669], [9.128, 8.585, 18.847], [7.412, 7.386, 18.98], [5.683, 5.581, 24.059], [9.182, 1.805, 22.667], [0.431, 4.286, 24.426], [4.041, 6.282, 17.22], [3.949, 1.639, 18.432], [3.925, 3.039, 20.888], [2.182, 7.051, 22.666], [2.222, 3.059, 18.666], [7.431, 8.171, 22.955], [5.94, 4.159, 11.862], [9.686, 8.847, 12.662], [5.974, 1.23, 12.066], [2.374, 8.794, 15.485], [3.595, 1.296, 16.573], [5.564, 6.738, 16.136], [7.203, 6.894, 16.989], [0.428, 8.399, 20.863], [0.504, 7.104, 17.281], [9.317, 1.105, 13.556], [8.585, 5.378, 14.364], [0.527, 7.952, 15.614], [7.361, 0.484, 20.72], [7.415, 0.922, 17.141], [1.895, 0.985, 15.265], [5.97, 5.634, 14.805], [8.889, 9.762, 14.22], [1.174, 6.421, 14.888], [10.047, 3.599, 12.68], [0.174, 9.894, 15.165], [1.809, 4.941, 16.619], [9.442, 6.155, 12.156], [5.632, 8.484, 18.74], [6.223, 1.204, 15.741]]}, "run_times": ["melt and quench of 2 cells with the learned potential PET-MAD, 64 runs (168 atoms): 2,310 to 6,753 s each on 4 vCPUs (AMD EPYC, Intel Xeon).", "r²SCAN relaxation, 128 runs (168 atoms): 128 to 709 s each on 16 vCPUs (AMD EPYC, Intel Xeon).", "HSE06 single point, 4 runs (168 atoms): 451 to 754 s each on 16 vCPUs (AMD EPYC)."]}